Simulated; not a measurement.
{"formula": "LiCoMnO4", "space_group": "Imma", "property": "altermagnetism and spin splitting", "method": {"name": "r²SCAN+U (U = 2.3 eV on Co and 1.7 eV on Mn)", "program": "dft", "known_error": "Its classing of a given order agreed with a second analysis for all 137 antiferromagnets in our tests, so it is as sure as the calculated order and structure."}, "notes": ["In the calculated order, spins are parallel out to 2.85 Å, and opposed in all of the Mn–Mn pairs at 4.91 Å and in 4/5 at 5.68 Å. The real crystal's pattern can be another.", "The remaining notes are on the crystal's structure and ground state.", "In our tests on oxides, the gap in r²SCAN with a U missed measured ones by 0.5 eV on average, and was about as often too wide as too narrow.", "r²SCAN+U can choose the wrong magnetic order, or give one to a crystal that really has none."], "caution": "The crystal's structure or ground state is in some doubt; see the notes after the results.", "values": {"is_altermagnet": false, "largest_spin_moment_within_a_sphere_μB": 2.66, "best_other_order_less_best_altermagnet_meV_per_magnetic_atom": -12}, "structure": {"cell": {"a": 5.684, "b": 5.709, "c": 7.999}, "sites": [["Li", "4e", 0, 0.25, 0.6286], ["Co", "4c", 0.25, 0.25, 0.25], ["Mn", "4a", 0, 0, 0], ["O", "8h", 0, 0.0269, 0.236], ["O", "8i", 0.2231, 0.25, 0.0105]], "relaxed_in": "r²SCAN+U (U = 2.3 eV on Co and 1.7 eV on Mn)", "starting_structure": "a calculated one from the Open Quantum Materials Database"}, "ground_state": {"method": "r²SCAN+U", "program": "dft", "energy_above_hull_meV_per_atom": 0, "magnetic_order": "antiferromagnetic"}, "notes_on_the_results": {"notes": ["It isn't an altermagnet, since a translation takes one spin's atoms to the other's, which makes the two spins' bands the same at every k-point. Of the orders that were searched, the best altermagnet lies 12 meV per Mn higher. That compares the best order of each sort on the structure and k-points of the search's rougher runs, and so leaves out what each gains by relaxing.", "The remaining notes are on the crystal's structure and ground state.", "The crystal's relaxation began in space group C2/c with 14 atoms in the primitive cell, and ended within 0.03 Å of the higher symmetry of space group Imma.", "Learned potentials relaxed some other structures of this formula and put them higher, and DFT didn't calculate them, so one may still be lower."]}}